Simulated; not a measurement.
{"formula": "CsTe2O6", "space_group": "R-3m", "property": "quasiparticle band gap", "method": {"name": "G₀W₀ from r²SCAN, without phonons or spin–orbit coupling, but for the values that name the coupling", "program": "dft", "known_error": "In our tests on 25 oxides such as SnO₂, CaO and LaAlO₃, G₀W₀ from r²SCAN missed 12 measured band gaps by 0.4 eV on average, either way, and lay 0.3 above 13 edges of absorption."}, "notes": ["For the gap with spin–orbit coupling, each band edge is moved as the coupling moves it in r²SCAN.", "The DFT code gives the quasiparticle levels, and our own scripts extrapolate them in plane waves and k-points and interpolate them onto a denser mesh of k-points.", "Coordinates of k are in the reciprocal axes of the conventional cell."], "caution": "Some of these results are doubtful; see the notes after them.", "structure": {"cell": {"a": 7.317, "c": 18.374}, "sites": [["Cs", "6c", 0, 0, 0.3772], ["Te", "3a", 0, 0, 0], ["Te", "9d", 0.5, 0, 0.5], ["O", "18h", 0.1299, 0.8701, 0.1851], ["O", "18h", 0.1363, 0.8637, 0.9348]], "relaxed_in": "r²SCAN", "starting_structure": "a measured one from the Crystallography Open Database"}, "values": {"band_gap_eV": 1.67, "gap_type": "indirect, but nearly direct", "valence_top_at": "near k = (0.17, 0.17, 1.5)", "conduction_bottom_at": "zone-boundary point k = (0, 0, 1.5)", "least_direct_gap_eV": 1.69, "least_direct_gap_at": "zone-boundary point k = (0, 0, 1.5)", "numerical_error_eV": 0.07, "quasiparticle_weight_at_valence_top": 0.74, "quasiparticle_weight_at_conduction_bottom": 0.76, "gap_between_the_same_states_in_r²SCAN_eV": 0.97, "gap_between_the_same_states_with_bare_exchange_eV": 6.0, "band_gap_with_spin_orbit_eV": 1.67, "least_direct_gap_with_spin_orbit_eV": 1.69}, "measured": ["Measured: band gap 1.36 eV (powder, diffuse reflectance)."], "ground_state": {"method": "r²SCAN", "program": "dft", "energy_above_hull_meV_per_atom": 0, "band_gap_eV": 0.97, "band_gap_with_spin_orbit_eV": 0.97, "magnetic_order": "none"}, "notes_on_the_results": {"notes": ["At their nearest, the two edges' k-points lie 0.29 Å⁻¹ apart.", "Other k-points, in another valley or along a flat band, lie so near an edge in energy that whether the gap is direct is too close to tell. Taken at face value, the valence band is 0.02 eV lower at the zone-boundary point k = (0, 0, 1.5) than at a point near k = (0.17, 0.17, 1.5).", "In r²SCAN the valence-band top is at the zone-boundary point k = (0, 0, 1.5), where G₀W₀'s band is too near its own top to tell which is higher.", "On 64 k-points, with the screening and the empty bands cut off at 100 eV, G₀W₀'s gap is an unconverged 1.74 eV. Extrapolating the mesh, from 16 and 64 points, changes that by −0.04 eV. Extrapolating the basis, by runs with harder PAW files and cutoffs of up to 260 eV on a coarser mesh, and by a remainder that is fitted to higher cutoffs in small cells, changes it by −0.03 eV. An edge lies between the mesh's points, where the correction is interpolated. The numerical error is about ±0.07 eV, mostly from the basis.", "Spin–orbit coupling changes r²SCAN's gap by under 0.02 eV."]}, "run_times": {"this_property": ["G₀W₀@r²SCAN quasiparticle energies with their ground state, 4 runs (18 atoms): from 17 s (4 k-points, 722 bands, 100 eV screening cutoff) to 66 s (4 k-points, 1,444 bands, 165 eV screening cutoff) on 4 vCPUs, summing to 3.1 min.", "G₀W₀@r²SCAN quasiparticle energies with their ground state, 2 runs (18 atoms): 54 s (4×4×4 k-mesh, 722 bands, 100 eV screening cutoff) and 84 s (4 k-points, 2,780 bands, 260 eV screening cutoff) on 16 vCPUs (Intel Xeon).", "r²SCAN single point with band energies, 2 runs (18 atoms, 50 k-points): 9 s (bands at 2 k-points) and 16 s (bands at 9 k-points) on 4 vCPUs (Intel Xeon).", "r²SCAN+SOC single point with band energies (18 atoms, 50 k-points, with a search for the band edges over many further k-points): 16 s on 16 vCPUs (Intel Xeon).", "Together these used 55 vCPU-minutes."]}}